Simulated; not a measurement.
{"formula": "PtGeSe", "space_group": "Pca2_1", "property": "surface energy and band edges", "of": {"face": "(0 2 1)", "terminations": ["Se, with Pt at 0.98 Å, Se at 1.36 Å, half a plane of Ge at 1.93 Å, Pt at 2.34 Å and Se at 2.73 Å beneath it as cut", "Se, with Pt at 0.37 Å, half a plane of Ge at 0.66 Å, Se at 1.36 Å, Pt at 1.73 Å, 2 Ge at 2.03 Å and Se at 2.72 Å beneath it as cut"]}, "method": {"name": "r²SCAN on a slab, with HSE06 for the band edges that are marked so", "program": "dft", "known_error": "In our tests on ten faces, ionisation energies were on average 0.4 eV off in HSE06 and 0.8 in r²SCAN, and up to 1.1 and 1.7 too low (MgO), and seven faces' affinities 0.3 and 0.4 eV off on average, and up to 0.9 and 1.2; the surface energy is untested."}, "notes": ["The band edges given are the crystal's own.", "The surface stress is rough: in our test on one face of a metal, it went from 0.8 to 1.9 N/m with the mesh and the thickness.", "The cut isn't flat, but goes round some atoms.", "The cut breaks 12.2 Pt–Se (2.58 to 2.60 Å) and 2.4 Pt–Ge (2.48 Å) bonds per nm², for the two new faces together.", "The slab's two sides differ, so its energy and stress are their means, and any pair of numbers is in the order of the terminations.", "The slab is bare and stoichiometric. A learned potential (PET-OMat) chose its cut and starting positions, from which r²SCAN relaxed it, with its middle held. A reconstruction may have been missed.", "The values leave out spin–orbit coupling."], "caution": "Some of these results are doubtful; see the notes after them.", "values": {"mean_surface_energy_J_per_m2": 1.02, "ionisation_energy_eV": [5.37, 5.37], "electron_affinity_eV": [4.76, 4.76], "ionisation_energy_hse06_eV": [5.48, 5.54], "electron_affinity_hse06_eV": [4.62, 4.68], "work_function_eV": [4.82, 4.82], "mean_tensile_surface_stress_averaged_over_directions_N_per_m": 0.7, "outer_atoms_move_out_from_slab_middle_A": [{"Se": -1.14}, {"Se": 0.2}]}, "structure": {"cell": {"a": 6.054, "b": 6.111, "c": 6.025}, "sites": [["Pt", "4a", -0.0095, 0.2605, 0], ["Ge", "4a", 0.1177, 0.6253, 0.1212], ["Se", "4a", 0.1166, 0.1368, 0.3886]], "relaxed_in": "r²SCAN", "starting_structure": "a measured one from the Crystallography Open Database", "slab": {"atoms": 72, "thickness_A": 16.4, "surface_cell": {"a": 6.05, "b": 13.51, "gamma": 90.0}}}, "ground_state": {"method": "r²SCAN", "program": "dft", "energy_above_hull_meV_per_atom": 0, "magnetic_order": "none"}, "notes_on_the_results": {"notes": ["Relaxing forms new Pt–Se bonds of 2.61 Å in place of severed ones.", "It moves Se atoms by up to 1.6 Å, so the values are of a face that has rearranged, and may no longer end as it was cut.", "The slab has no gap, because its faces have states of their own or charge passes between them. Moments or a larger reconstruction could open a gap and lower the energy.", "HSE06 was run on a mesh that is coarse for a slab with no gap, so its band edges are less sure.", "The surface stress isn't converged with thickness: a thinner slab gives 1.0 N/m.", "The remaining notes are on the crystal's structure and ground state.", "At its size, the gap in r²SCAN is typically 20 to 40% too narrow, by our tests, and can be under half the real one."]}, "run_times": {"this_property": ["The learned potential PET-OMat, first guess at the structure, which DFT may not use (12 atoms): 10 s on 4 vCPUs (AMD EPYC).", "The learned potential PET-OMat, screening and relaxations of candidate slabs, 3 runs (at most 128 atoms): from 35 s (1 face) to 3.1 min (12 faces) on 16 vCPUs, summing to 5.1 min.", "r²SCAN relaxation in a fixed cell, 8 runs (cell with vacuum): from 21 s (24 atoms, 16 k-points, 5 steps) to 5.0 min (72 atoms, 18 k-points, 6 steps) on 16 vCPUs (AMD EPYC), summing to 12 min.", "r²SCAN single point, 5 runs: from 20 s (24 atoms, 9 k-points, cell with vacuum) to 55 s (24 atoms, 25 k-points, cell with vacuum) on 4 vCPUs (AMD EPYC), summing to 3.0 min.", "r²SCAN single point, 10 runs: from 23 s (12 atoms, 891 k-points) to 3.8 min (72 atoms, 36 k-points, cell with vacuum) on 16 vCPUs, summing to 16 min.", "r²SCAN single point with band energies (36 atoms, 25 k-points, bands at 16 k-points, cell with vacuum): 41 s on 16 vCPUs (AMD EPYC).", "r²SCAN single point with band energies (12 atoms, 5×5×5 k-mesh, bands at 1 k-point): 22 s on 4 vCPUs (AMD EPYC).", "HSE06 single point with band energies (12 atoms, 5×5×5 k-mesh, bands at 6 k-points): 1.9 min on 16 vCPUs (AMD EPYC).", "HSE06 single point (12 atoms, 5×5×5 k-mesh): 2.1 min on 16 vCPUs (AMD EPYC).", "HSE06 single point, 3 runs (cell with vacuum): from 66 s (24 atoms, 9 k-points) to 14 min (48 atoms, 8 k-points) on 16 vCPUs (AMD EPYC), summing to 17 min.", "Together these used 15 vCPU-hours.", "These runs were for 3 cuts of its faces together."]}}